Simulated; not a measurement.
{"formula": "GaPSe4", "space_group": "P2_1/c", "property": "refractive index and optical absorption", "method": {"name": "r²SCAN+rVV10 by independent particles, moved to HSE06's gap, without excitons, local fields, phonons or spin–orbit coupling", "program": "dft", "known_error": "In our tests on 54 crystals with direct gaps over 1.2 eV, it missed the refractive index measured below the gap by 3% on average, while Abbe numbers were about a quarter too high, and absorption near the edge was often only half the measured."}, "notes": ["Local fields would lower the index and the absorption most for light polarised perpendicular to its layers. In our tests on four layered semiconductors, that index less the one within the layers was 0.2 to 0.6 too high, so a large birefringence may be half the real one, and a small one many times too small or of the wrong sign.", "The onsets share the error of HSE06's gap. In our tests on 150 semiconductors to which it gave 1 to 4 eV, HSE06 missed the measured gap by 0.3 eV on average, and was up to about 1 eV too narrow in ionic ones.", "The remaining notes are on the crystal's structure and ground state.", "The gap in r²SCAN+rVV10 is typically 20 to 30% too narrow, by our tests."], "values": {"refractive_index_at_long_wavelengths": 2.54, "electronic_permittivity": 6.44, "refractive_index_at_589_nm": 2.73, "refractive_index_at_589_nm_by_polarisation": {"at 61° from a": 2.65, "along b": 2.72, "at 21° from c": 2.81}, "birefringence_at_long_wavelengths": 0.123, "birefringence_at_589_nm": 0.154, "abbe_number": null, "onset_of_direct_absorption_at_1_per_μm_eV": 2.83, "onset_above_band_gap_eV": 0.65, "onset_of_direct_absorption_at_10_per_μm_eV": 3.29, "direct_absorption_at_589_nm_per_μm": 0, "efficiency_of_an_ideal_solar_cell_0.5_μm_thick_by_direct_absorption_percent": 6.8}, "structure": {"cell": {"a": 8.128, "b": 8.202, "c": 12.417, "beta": 129.97}, "sites": [["Ga", "4e", 0.1252, 0.0335, 0.3793], ["P", "4e", 0.1438, 0.2438, 0.644], ["Se", "4e", 0.2126, 0.7317, 0.9899], ["Se", "4e", 0.2516, 0.2232, 0.0197], ["Se", "4e", 0.2572, 0.0184, 0.7731], ["Se", "4e", 0.2896, 0.0307, 0.2727]], "relaxed_in": "r²SCAN+rVV10", "starting_structure": "a guess, made by putting other elements into another crystal's structure, and relaxing or resizing it with learned potentials"}, "ground_state": {"method": "r²SCAN+rVV10", "program": "dft", "energy_above_hull_meV_per_atom": 0, "magnetic_order": "none"}, "notes_on_the_results": {"notes": ["Every transition is moved up by 0.63 eV, which makes the least direct gap 2.21 eV, as in HSE06. The band gap in HSE06 is 2.18 eV, and without phonons nothing is absorbed between the two.", "The transition across r²SCAN+rVV10's least direct gap, at Γ, is forbidden or nearly so: its Kane energy 2|p|²/m is under 0.01 eV. The first transition at that point whose mean Kane energy is 1 eV or more lies 1.07 eV higher.", "Direct absorption that is under 1 per μm, but can still matter in a thick piece, begins at the least direct gap of 2.21 eV.", "Some polarisation reaches 1 per μm at 2.78 eV, and at 2.91 eV all of them do, a spread of 0.13 eV. The first polarisation lies at 8° from c and the last nearly perpendicular to the bc plane, 89° apart.", "Up to 9 eV, the mean ε₂, smoothed by 0.1 eV, has peaks of 9.1 at 4.8 eV and 8.2 at 7.5 eV.", "The mean index rises by 0.1864 from 656 to 486 nm, for an Abbe number of 9.3, which doesn't count, since the crystal absorbs at or near those wavelengths.", "Sunlight (AM1.5G) offers 10.9 mA/cm² above the band gap of 2.18 eV, of which a film 500 nm thick on a mirror, with no reflection at its front, absorbs 4.0. With only the radiative loss of a perfect absorber with that gap, a film's efficiency would be 6.8%."]}, "run_times": {"this_property": ["HSE06 single point with band energies (24 atoms, 3×3×3 k-mesh, bands at 7 k-points): 39 s on 32 vCPUs (AMD EPYC).", "r²SCAN+rVV10 single point with independent-particle optics (24 atoms, 36 k-points, 278 bands, k·p interpolation between the k-points): 56 s on 16 vCPUs (AMD EPYC).", "r²SCAN+rVV10 single point with independent-particle optics (24 atoms, 36 k-points, 1 k-point for the optics, 43 empty bands): 30 s on 16 vCPUs (AMD EPYC).", "Together these used 44 vCPU-minutes."]}}